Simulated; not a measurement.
{"formula": "Ba3Ru4Ga4", "space_group": "I-43m", "property": "Bader charges", "method": {"name": "r²SCAN, with Bader's analysis of the density", "program": "our DFT code", "known_error": "In our tests on over 100 crystals, our DFT code's and VASP's mean charges of an element differed by 0.01 e in the median, and by about 0.3 e at most, in perchlorates, where our DFT code's match a calculation with all the electrons."}, "notes": ["A Bader charge is not an oxidation state: in a salt it's usually smaller, and in an alloy it also counts how the atoms share the space.", "Our own script averages the atoms' charges, and gives any maximum of the density on a bond between two like atoms of a non-metal or metalloid to those atoms.", "Electrons between the atoms, as in an electride, count as an atom's unless the density has a maximum there."], "structure": {"cell": {"a": 7.917}, "sites": [["Ba", "6b", 0, 0.5, 0.5], ["Ru", "8c", 0.1201, 0.1201, 0.1201], ["Ga", "8c", 0.3065, 0.3065, 0.3065]], "relaxed_in": "r²SCAN", "starting_structure": "a calculated one from the Alexandria database"}, "values": {"mean_charges_e": {"Ba": 1.16, "Ru": -0.68, "Ga": -0.19}, "mean_basin_volumes_Å3": {"Ba": 26.1, "Ru": 21.3, "Ga": 21.1}}, "ground_state": {"method": "r²SCAN", "program": "our DFT code", "energy_above_hull_meV_per_atom": 75, "magnetic_order": "none"}, "run_times": {"this_property": ["Our DFT code, r²SCAN single point with Bader charges (11 atoms, 8×8×8 k-mesh): 56 s on 4 vCPUs (Intel Xeon)."]}}